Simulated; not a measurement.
{"formula": "AuAsOS", "space_group": "P2_1", "property": "point defect", "of": {"defect": "O on S's site", "site": ["S", "2a", 0.2229, 0.2003, 0.8141]}, "method": {"name": "r²SCAN supercell at one k-point, searched from several starting structures in PBEsol, corrected for its size, and set against HSE06's band edges", "program": "VASP 6.6.1, with our DFT code for the band edges and the permittivity, and pydefect 0.10.1 for the correction"}, "notes": ["An electron that might trap itself beside it wasn't sought. Only the nearest neighbours are listed, so longer bonds may be left out. HSE06 often makes so wide a gap too narrow, by a few tenths of an eV or, in the widest, by over 2 eV, so levels may lie further from one edge or both than is given, and one just inside the true gap may be missed. The edges' error also passes into the formation energies of charged states, and of those with a shallow or localised carrier.", "The remaining notes are on the crystal's structure and ground state.", "In our tests on compounds of Rh, Ir, Pd, Pt or Au with oxygen or a halogen, the gap in r²SCAN was typically 30 to 50% narrower than HSE06's, which may itself be too wide.", "With spin–orbit coupling a gap in r²SCAN is usually too narrow, so it needn't be nearer the real one than the gap without."], "caution": "Some of these results are doubtful; see the notes after them.", "values": {"host_band_gap_eV": 2.87, "stable_charges": [0, -2], "transition_levels": [{"charges": "0/-2", "above_valence_band_eV": 2.13, "below_conduction_band_eV": 0.74}], "formation_energy_with_fermi_level_at_valence_band_top_eV": {"0": 1.11, "-1": 4.07, "-2": 5.37}, "formation_energy_with_fermi_level_in_mid_gap_eV": 1.11, "growth_for_these_energies": {"favours_the_defect": "most", "chemical_potentials_from_elements_at_0_K_eV": {"O": -1.95, "S": -0.17}, "in_equilibrium_with": ["the phases into which the crystal would decompose, in its place", "solid As₂O₃ from the Materials Project", "solid AuS from our own calculations", "solid Au₂AsS₂ from our own calculations", "solid Au₂S from the Materials Project"]}, "opposite_growth": {"chemical_potentials_from_elements_at_0_K_eV": {"O": -1.95, "S": -0.12}, "in_equilibrium_with": ["the phases into which the crystal would decompose, in its place", "solid As₂O₃ from the Materials Project", "solid As₂S₃ from the Materials Project"], "adds_to_formation_energy_eV": 0.05}}, "structure": {"cell": {"a": 6.607, "b": 4.559, "c": 12.325, "beta": 98.16}, "sites": [["Au", "2a", 0.0544, 0, 0.1866], ["Au", "2a", 0.3406, 0.2102, -0.0003], ["As", "2a", 0.0335, 0.7502, 0.5926], ["As", "2a", 0.452, 0.3899, 0.7046], ["O", "2a", 0.0804, -0.077, 0.466], ["O", "2a", 0.2971, 0.6286, 0.6151], ["S", "2a", 0.2229, 0.2003, 0.8141], ["S", "2a", 0.3598, 0.2465, 0.1874]], "relaxed_in": "r²SCAN", "starting_structure": "a calculated one from the Open Quantum Materials Database"}, "ground_state": {"method": "r²SCAN", "program": "our DFT code", "energy_above_hull_meV_per_atom": 65, "magnetic_order": "none"}, "notes_on_the_results": {"notes": ["Charges from +2 to −2 were calculated, in a supercell of 64 atoms whose images lie 11.3 Å apart. There, at one mean-value k-point, away from Γ, VASP relaxed 19 defect structures with PBEsol, and then, with r²SCAN, the best at each charge that the defect held. A relaxation stops, often at its first step in the second functional, once it is predicted to gain under 4 meV more in the first or 8 meV in the second, and that gain is counted. One that runs out of steps may have up to 50 meV left. The size correction (after Kumagai and Oba) uses a static permittivity of 6.1 to 8.6 by axis. Of two sites it is on the one that is lowest at a charge of 0, by 0.09 eV in PBEsol. Its other charges were started only there, and on another site its levels may differ.", "Aligned by the mean electrostatic potential, HSE06's valence-band top lies 0.32 eV below r²SCAN's, and its conduction-band bottom 0.25 eV above r²SCAN's, whose gap is 2.29 eV with the supercell's settings. These values leave out spin–orbit coupling, which narrows the ground state's gap by 0.14 eV. Unless it is said below, a deep level stays put while those edges move, so its depth changes by that edge's shift.", "The level (0/−2) takes more than one electron at once (negative U), and there the charge −1 lies 0.83 eV higher.", "At a charge of 0, it has 1 As at 1.79 Å and 2 Au at 2.09 to 2.11 Å, where S had 2 Au at 2.28 to 2.31 Å and 1 As at 2.33 Å, and lies 0.7 Å off the site. At a charge of −2, it has 1 As at 1.70 Å, where S had 2 Au at 2.28 to 2.31 Å and 1 As at 2.33 Å (of which 2 Au are now 3.33 to 3.94 Å away), and lies 1.6 Å off the site, and one Au atom has moved 1.8 Å towards the defect's site.", "These energies put the crystal 65 meV per atom above its competing phases of other formulas, so it is taken as level with them, which narrows the chemical potentials' range or fixes them.", "At a charge of −2 at least one starting structure didn't settle, or rearranged the whole cell, and is left out.", "With the Fermi level at the valence-band top, the formation energy is 4.41 eV at a charge of +2. By these runs that charge is never stable, and in a larger cell the defect may not keep it.", "O₂ is taken as no richer than at 1000 K and 1 bar, and all else is at 0 K. With the Fermi level less than 0.18 eV below the conduction-band bottom its energy is below zero, so it would form until it had pushed the Fermi level back. No growth is in equilibrium with so unstable a crystal. Its own atoms' chemical potentials are on average 0.07 eV higher than those that are used, and one element's may be many times that, which would shift the formation energies, but not the levels.", "The remaining notes are on the crystal's structure and ground state.", "The crystal's relaxation moved far from the starting structure."], "on_the_method": {"known_error": "This sort of defect wasn't checked systematically, but donors' levels deeper than 0.1 eV were 0.4 eV from measured ones on average, and anion vacancies' 0.6 eV; formation energies were 0.5 eV off for Schottky and Frenkel pairs, nearly all in halides, and a like calculation of neutral oxygen vacancies was 0.8 eV off."}}, "run_times": {"this_property": ["Our DFT code, r²SCAN single point (16 atoms, 32 k-points): 29 s on 4 vCPUs (Intel Xeon).", "Our DFT code, HSE06 single point with band energies (16 atoms, 32 k-points, bands at 6 k-points): 2.5 min on 16 vCPUs (AMD EPYC).", "Our DFT code, r²SCAN single point with band energies (16 atoms, 70 k-points, bands at 4 k-points): 69 s on 4 vCPUs (Intel Xeon).", "Our DFT code, r²SCAN DFPT Γ-point phonons, permittivity and Born charges with their ground state (16 atoms, 40 k-points, further k-points of its own for the field's response): 53 s on 16 vCPUs (AMD EPYC).", "pydefect, finite-size charge corrections, 17 runs: 2 to 3 s each on 4 vCPUs, summing to 41 s.", "Its runs, timed or not, include those on the perfect crystal, and any on an element, but not those behind its hull of competing phases."]}}